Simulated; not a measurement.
{"formula": "In5GaCl8", "space_group": "F-43m", "property": "refractive index and optical absorption", "method": {"name": "r²SCAN+rVV10 by independent particles, moved to HSE06's gap, without excitons, local fields, phonons or spin–orbit coupling", "program": "dft", "known_error": "In our tests on 54 crystals with direct gaps over 1.2 eV, it missed the refractive index measured below the gap by 3% on average, while Abbe numbers were about a quarter too high, and absorption near the edge was often only half the measured."}, "notes": ["The onsets share the error of HSE06's gap. In our tests on 31 oxides and halides of Zn, Cd, Ga, In, Ge, Sn or Sb, HSE06's gap was nearly always narrower than the measured one, by 0.55 eV on average.", "The remaining notes are on the crystal's structure and ground state.", "The gap of a halide in r²SCAN+rVV10 is typically 25 to 35% too narrow, by our tests."], "structure": {"cell": {"a": 12.394}, "sites": [["In", "4a", 0, 0, 0], ["In", "16e", 0.6235, 0.6235, 0.6235], ["Ga", "4c", 0.25, 0.25, 0.25], ["Cl", "16e", 0.3515, 0.3515, 0.3515], ["Cl", "16e", 0.8577, 0.8577, 0.8577]], "relaxed_in": "r²SCAN+rVV10", "starting_structure": "a calculated one from the Alexandria database"}, "values": {"refractive_index_at_long_wavelengths": 1.97, "electronic_permittivity": 3.87, "refractive_index_at_589_nm": 2.06, "abbe_number": 13, "onset_of_direct_absorption_at_1_per_μm_eV": 3.75, "onset_above_band_gap_eV": 0.15, "onset_of_direct_absorption_at_10_per_μm_eV": 3.83, "direct_absorption_at_589_nm_per_μm": 0, "efficiency_of_an_ideal_solar_cell_0.5_μm_thick_by_direct_absorption_percent": 0.4}, "ground_state": {"method": "r²SCAN+rVV10", "program": "dft", "energy_above_hull_meV_per_atom": 71, "magnetic_order": "none"}, "notes_on_the_results": {"notes": ["Every transition is moved up by 0.53 eV, which makes the least direct gap 3.75 eV, as in HSE06. The band gap in HSE06 is 3.60 eV, and without phonons nothing is absorbed between the two.", "The transition across r²SCAN+rVV10's least direct gap, at L, is weak: its Kane energy 2|p|²/m is 0.14 eV, as a mean over polarisations. That is summed over the 2 transitions within about 0.03 eV of the lowest. The first transition at that point whose mean Kane energy is 1 eV or more lies 0.73 eV higher. But absorption is strong just above that gap, so the transition across the least direct gap doesn't describe the edge.", "Up to 11 eV, the mean ε₂, smoothed by 0.1 eV, has 5 peaks, of which the lowest in energy and the most prominent are 6.8 at 4.4 eV, 4.9 at 5.1 eV, 4.7 at 6.8 eV and 3.7 at 8.8 eV."]}, "run_times": {"this_property": ["HSE06 single point with band energies (14 atoms, 16 k-points, bands at 2 k-points): 28 s on 16 vCPUs (Intel Xeon).", "r²SCAN+rVV10 single point with independent-particle optics (14 atoms, 4×4×4 k-mesh, 149 bands, k·p interpolation between the k-points): 45 s on 4 vCPUs (Intel Xeon).", "r²SCAN+rVV10 single point with independent-particle optics (14 atoms, 4×4×4 k-mesh, 1 k-point for the optics, 34 empty bands): 38 s on 4 vCPUs (Intel Xeon).", "Together these used 13 vCPU-minutes."]}}